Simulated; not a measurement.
{"formula": "Ba2ScPd4Sb3", "space_group": "P-4m2", "property": "optical response and colour of a metal", "method": {"name": "r²SCAN", "program": "dft", "known_error": "In our tests on 21 metals, its reflectance near 633 nm missed the measured one by 4 percentage points in the median, but by 19 to 28 in copper, TiN and AuAl₂, and in an earlier test by 38 in VN."}, "notes": ["The spectrum is that of independent particles, without local fields or spin–orbit coupling. The free electrons' damping isn't calculated, but taken as 0.1 eV. The transitions between bands are smeared by 0.1 eV, and their lifetimes, which would smooth peaks and dips, are left out.", "A reflectance is a flat surface's at normal incidence, and the colour is that of its mirror reflection in daylight. They and ε are means over polarisations. The film is free-standing and has that mean ε, and the sunlight is AM1.5G. The sphere is far smaller than the wavelength, and a value for a range is a mean over photon energy. The dip is the lowest clear local minimum from 390 to 750 nm, and its place is only rough.", "The lowest plasmon is taken as the first energy at which ε₁ rises through zero with an ε₂ under 2, or under 5 if that zero is sharp. The strongest peak of energy loss can lie far higher. Over 8 eV ε₁ often grazes zero, so the plasmon can be many eV wide, and another zero could have counted. Its energy hasn't been tested against measurement."], "structure": {"cell": {"a": 4.661, "c": 11.135}, "sites": [["Ba", "2g", 0, 0.5, 0.2631], ["Sc", "1a", 0, 0, 0], ["Pd", "1c", 0.5, 0.5, 0.5], ["Pd", "1d", 0, 0, 0.5], ["Pd", "2g", 0, 0.5, 0.8699], ["Sb", "1b", 0.5, 0.5, 0], ["Sb", "2g", 0, 0.5, 0.6247]], "relaxed_in": "r²SCAN", "starting_structure": "a calculated one from the Alexandria database"}, "values": {"unscreened_plasma_energy_of_free_electrons_eV": 3.1, "least_unscreened_plasma_energy_over_polarisations_eV": 2.32, "polarisation_of_plasmon_and_onset": "across c", "lowest_plasmon_eV": 12.26, "interband_onset_eV": null, "reflectance_percent": {"450 nm": 36, "550 nm": 41, "633 nm": 45, "650 nm": 47}, "permittivity_at_633_nm": {"ε1": -0.07, "ε2": 10}, "dip_in_reflectance": {"wavelength_nm": 430, "reflectance_percent": 31}, "interband_ε2": {"0.5 eV": 41, "0.75 eV": 29, "1 eV": 20, "1.25 eV": 16, "1.5 eV": 16, "2 eV": 9.5, "3 eV": 8.5, "5 eV": 6.9}, "plasmonic_quality_−ε1/ε2_at_633_nm": 0.01, "colour_CIELAB": {"L*": 71, "a*": -3, "b*": 6, "C*": 7}, "sunlight_absorbed_by_an_opaque_piece_percent": 51, "daylight_through_a_10_nm_film_percent": 40, "width_of_hyperbolic_range_eV": 0.0, "absorption_of_a_small_sphere_in_water_um2_per_um3": {"400 to 700 nm": 21, "700 to 1350 nm": 7.9}, "mean_interband_ε2_from_800_to_2500_nm": 23}, "ground_state": {"method": "r²SCAN", "program": "dft", "energy_above_hull_meV_per_atom": 99, "magnetic_order": "none"}, "notes_on_the_results": {"notes": ["The free electrons' plasma energy is 3.10 eV (3.4 across c and 2.3 along c). The plasmon is given for light polarised across c, where the crystal conducts best. That polarisation's ε₁ first rises through zero at 1.30 eV, but with an ε₂ of 8.7 that is too damped to count as a plasmon. The lowest zero that is sharp, or has little loss, is the plasmon at 12.26 eV.", "Up to 8 eV, the mean ε₂ of the transitions between bands has a local peak of 9.9 at 3.4 eV. For light polarised across c, the ε₂ of the transitions between bands is already over 1 at 0.3 eV, the lowest energy that is looked at, so no onset is given. A clear window, in which it stays under 1 just above the plasmon, is looked for only where the plasmon lies under 5 eV.", "At 633 nm, by axis, ε is 3.2 + 10i across c and −6.6 + 9.6i along c. Depending on the polarisation, it reflects 38% across c and 60% along c, a contrast of 22 points.", "Between 0.5 and 5 eV, a small sphere of it in water absorbs with its most prominent peak at 2.71 eV, where its cross-section for each volume is 30 μm² per μm³ and ε is −0.82 + 5.3i for the polarisation that absorbs most. By 5 eV that cross-section has risen further, to 59. The sphere's plasmon needs ε₁ near −3.5 and a small ε₂.", "From 1.30 eV to 2.80 eV, ε₁ is negative for one polarisation and positive for another, and that is the widest of several such stretches. But to count as hyperbolic it has to be larger in size than ε₂ in both, and no such range is 0.05 eV wide. Within that stretch it comes nearest at 1.62 eV, where ε is 6.5 + 13i across c and −12 + 24i along c."]}, "run_times": {"this_property": ["r²SCAN single point with independent-particle optics (10 atoms, 256 k-points, 128-point k-mesh for the optics, 179 bands, k·p interpolation between the k-points): 4.0 min on 4 vCPUs (Intel Xeon)."]}}